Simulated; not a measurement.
{"formula": "Y8C3As2", "space_group": "C2/m", "property": "Bader charges", "method": {"name": "r²SCAN, with Bader's analysis of the density", "program": "our DFT code", "known_error": "In our tests on over 100 crystals, our DFT code's and VASP's mean charges of an element differed by 0.01 e in the median, and by about 0.3 e at most, in perchlorates, where our DFT code's match a calculation with all the electrons."}, "notes": ["Sites are numbered by element in the order of the structure's list, and are given only where an element's atoms differ by 0.05 e or more.", "A Bader charge is not an oxidation state: in a salt it's usually smaller, and in an alloy it also counts how the atoms share the space.", "Our own script averages the atoms' charges, and gives any maximum of the density on a bond between two like atoms of a non-metal or metalloid to those atoms.", "Electrons between the atoms, as in an electride, count as an atom's unless the density has a maximum there.", "The remaining notes are on the crystal's structure and ground state.", "r²SCAN can give a metal moments that are too large, or that the real one lacks, and can choose the wrong order."], "structure": {"cell": {"a": 13.976, "b": 7.301, "c": 6.432, "beta": 106.46}, "sites": [["Y", "4i", 0.0972, 0, 0.3957], ["Y", "4i", 0.4033, 0, 0.5904], ["Y", "8j", 0.1034, 0.2431, 0.8897], ["C", "2a", 0, 0, 0], ["C", "4h", 0, 0.2466, 0.5], ["As", "4i", 0.2538, 0, 0.8123]], "relaxed_in": "r²SCAN", "starting_structure": "a calculated one from the Alexandria database"}, "values": {"mean_charges_e": {"Y": 1.47, "C": -2.49, "As": -2.13}, "charges_of_unlike_sites_e": {"Y1": 1.65, "Y2": 1.15, "Y3": 1.53}, "mean_basin_volumes_Å3": {"Y": 20.2, "C": 22.7, "As": 42.5}}, "ground_state": {"method": "r²SCAN", "program": "our DFT code", "energy_above_hull_meV_per_atom": 121, "magnetic_order": "ferromagnetic", "kind_of_order_is_decided_in_this_method": false}, "run_times": {"this_property": ["Our DFT code, r²SCAN single point with Bader charges (13 atoms, 294 k-points, spin-polarised): 38 s on 16 vCPUs (AMD EPYC)."]}}